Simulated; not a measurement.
{"formula": "C8H5Mn2NO8", "space_group": "P-1", "property": "Bader charges", "method": {"name": "r²SCAN+rVV10, with Bader's analysis of the density", "program": "our DFT code", "known_error": "In our tests on over 100 crystals, our DFT code's and VASP's mean charges of an element differed by 0.01 e in the median, and by about 0.3 e at most, in perchlorates, where our DFT code's match a calculation with all the electrons."}, "notes": ["Sites are numbered by element in the order of the structure's list, and are given only where an element's atoms differ by 0.05 e or more.", "A Bader charge is not an oxidation state: in a salt it's usually smaller, and in an alloy it also counts how the atoms share the space.", "Our own script averages the atoms' charges, and gives any maximum of the density on a bond between two like atoms of a non-metal or metalloid to those atoms.", "The remaining notes are on the crystal's structure and ground state.", "Without a U, the gap in r²SCAN+rVV10 of a compound with moments on an open d shell can be several times too narrow.", "r²SCAN+rVV10 can choose the wrong magnetic order, or give one to a crystal that really has none."], "values": {"mean_charges_e": {"N": -1.35, "H": 0.42, "Mn": 1.59, "C": 0.8, "O": -1.29}, "charges_of_unlike_sites_e": {"H1": 0.59, "H2": 0.14, "H3": 0.11, "H4": 0.66, "H5": 0.63, "C1": 1.76, "C2": 1.77, "C3": 0.55, "C4": 0.55, "C5": 0.0, "C6": 0.0, "C7": -0.03, "C8": 1.76, "O1": -1.29, "O2": -1.32, "O3": -1.3, "O4": -1.25, "O5": -1.27, "O6": -1.29, "O7": -1.28, "O8": -1.3}, "mean_basin_volumes_Å3": {"N": 11.8, "H": 3.7, "Mn": 10.3, "C": 7.2, "O": 16.1}}, "structure": {"cell": {"a": 6.657, "b": 9.028, "c": 9.047, "alpha": 74.58, "beta": 72.44, "gamma": 70.27}, "sites": [["N", "2i", 0.1912, 0.1295, 0.4409], ["H", "2i", 0.2171, 0.5937, 0.0625], ["H", "2i", 0.3088, 0.9147, 0.7845], ["H", "2i", 0.3189, 0.758, 0.3709], ["H", "2i", 0.3557, 0.7834, 0.1133], ["H", "2i", 0.4141, 0.5933, 0.1813], ["Mn", "2i", 0.088, 0.3904, 0.3259], ["Mn", "2i", 0.2039, 0.362, 0.9322], ["C", "2i", 0.1663, 0.2347, 0.6642], ["C", "2i", 0.1997, 0.064, 0.1985], ["C", "2i", 0.2181, 0.0934, 0.5878], ["C", "2i", 0.2319, 0.011, 0.3641], ["C", "2i", 0.2891, 0.9369, 0.6651], ["C", "2i", 0.294, 0.8512, 0.4343], ["C", "2i", 0.3245, 0.8136, 0.5868], ["C", "2i", 0.393, 0.6416, 0.6643], ["O", "2i", 0.0537, 0.3665, 0.5994], ["O", "2i", 0.1239, 0.5236, 0.0894], ["O", "2i", 0.1445, 0.2156, 0.1549], ["O", "2i", 0.2223, 0.9651, 0.1188], ["O", "2i", 0.242, 0.2099, 0.7818], ["O", "2i", 0.2605, 0.5597, 0.6924], ["O", "2i", 0.422, 0.4119, 0.3031], ["O", "2i", 0.4483, 0.6761, 0.0896]], "relaxed_in": "r²SCAN+rVV10", "starting_structure": "a measured one from the Crystallography Open Database"}, "ground_state": {"method": "r²SCAN+rVV10", "program": "our DFT code", "energy_above_hull_meV_per_atom": 155, "magnetic_order": "antiferromagnetic"}, "run_times": {"this_property": ["Our DFT code, r²SCAN+rVV10 single point with Bader charges (96 atoms, 48 k-points, spin-polarised): 4.0 min on 16 vCPUs (AMD EPYC)."]}}